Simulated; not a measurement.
{"formula": "Na3Mg2NpSe6", "space_group": "C2/m", "property": "band gap", "method": {"name": "HSE06, without phonons or spin–orbit coupling", "program": "dft", "known_error": "We have no test on such magnets, and in our tests on four magnetic dioxides of actinides HSE06 missed the measured gap by 0.3 eV on average."}, "notes": ["Whether the gap is direct is judged in the zone of the magnetic cell, which is twice as large as the crystal's primitive cell and folds its bands.", "Spin–orbit coupling, which is left out, splits a partly filled f shell, and may change this gap markedly.", "The remaining notes are on the crystal's structure and ground state.", "A partly filled 5f shell has several states in r²SCAN, and a calculation can end in one that is up to 0.1 eV per atom above the lowest, with another gap and another ranking of the magnetic orders.", "The ground state's moments on neptunium are the spins alone, without the orbital moments that spin–orbit coupling brings. The real moments on neptunium, and their order, may be quite different, or they may vanish.", "r²SCAN puts the filled 5f levels of neptunium too high and the empty ones too low, so the real gap may be much wider than r²SCAN's.", "r²SCAN can choose the wrong magnetic order, or give one to a crystal that really has none."], "values": {"band_gap_eV": 1.23, "gap_type": "indirect", "least_direct_gap_eV": 1.38, "band_gap_with_spin_orbit_eV": null}, "structure": {"cell": {"a": 6.878, "b": 11.912, "c": 7.313, "beta": 108.26}, "sites": [["Na", "2a", 0, 0, 0], ["Na", "4g", 0, 0.3335, 0], ["Mg", "4h", 0, 0.1667, 0.5], ["Np", "2d", 0, 0.5, 0.5], ["Se", "4i", 0.2415, 0, 0.7228], ["Se", "8j", 0.2409, 0.3335, 0.7237]], "relaxed_in": "r²SCAN", "starting_structure": "a calculated one from the Alexandria database"}, "ground_state": {"method": "r²SCAN", "program": "dft", "energy_above_hull_meV_per_atom": 32, "band_gap_eV": 0.75, "band_gap_with_spin_orbit_eV": 0.71, "magnetic_order": "antiferromagnetic"}, "notes_on_the_results": {"notes": ["HSE06 with spin–orbit coupling isn't set up here for magnets. The change that the coupling makes in r²SCAN would leave a gap of 1.19 eV, but what it does to this partly filled shell there needn't hold in HSE06."]}, "run_times": {"this_property": ["HSE06 single point with band energies, 2 runs (24 atoms, 12 k-points, bands at 8 k-points, spin-polarised): 28 to 61 min each on 16 vCPUs.", "PBEsol+U single point, 2 runs (24 atoms, 6 k-points, spin-polarised): 57 to 62 s each on 4 vCPUs (Intel Xeon).", "PBEsol+U search for the lowest filling of the orbitals (24 atoms, 6 k-points, spin-polarised, light settings): 9.3 min on 4 vCPUs (Intel Xeon).", "Together these used 25 vCPU-hours."]}}